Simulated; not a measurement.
{"formula": "La5B2N6", "space_group": "C2/m", "property": "phonon-limited electrical resistivity", "method": {"name": "Harmonic phonons and their coupling to the electrons by linear response in r²SCAN, without spin–orbit coupling, and then the Boltzmann equation, whose result our own script scales to the converged plasma energy", "program": "dft", "known_error": "In our tests it gave 0.35 to 1.6 times the measured resistivities of 37 compounds, and typically 0.85 times."}, "notes": ["The mesh of phonons stands for a supercell 11 Å wide. The electrons' smearing of 0.4 eV, with which the phonons were calculated, can hide a weak charge-density wave. For the sums over the Fermi surface, the phonons and their coupling were interpolated onto a much denser mesh.", "The resistivity that is given without an axis is the inverse of the conductivity's mean over directions, the mean free path is a mean too, and the plasma energy a root mean square.", "In our tests on 20 superconductors, λ in r²SCAN was typically 1.5 times the value inferred from experiment."], "caution": "Some of these results are doubtful; see the notes after them.", "structure": {"cell": {"a": 12.561, "b": 3.699, "c": 9.051, "beta": 105.55}, "sites": [["La", "2a", 0, 0, 0], ["La", "4i", 0.3083, 0, 0.1816], ["La", "4i", 0.3751, 0, 0.6257], ["B", "4i", 0.0546, 0, 0.5888], ["N", "4i", 0.0258, 0, 0.7363], ["N", "4i", 0.1707, 0, 0.5824], ["N", "4i", 0.3438, 0, 0.922]], "relaxed_in": "r²SCAN", "starting_structure": "a measured one from the Crystallography Open Database"}, "values": {"resistivity_300K_microohm_cm": 57, "principal_resistivity_300K_microohm_cm": [28, 86, 190], "directions_of_principal_resistivity": ["along b", "at 5° to a", "at 11° to c"], "resistivity_rise_300K_percent_per_K": 0.43, "resistivity_77K_microohm_cm": 5.8, "resistivity_of_8nm_wire_along_best_of_three_axes_300K_microohm_cm": 65, "current_weighted_mean_free_path_300K_nm": 12, "drude_lifetime_300K_fs": 24, "electronic_thermal_conductivity_by_wiedemann_franz_300K_W_per_m_K": 13, "plasma_energy_eV": 1.9, "principal_plasma_energy_eV": [1.1, 1.7, 2.6], "directions_of_principal_plasma_energy": ["at 11° to c", "at 5° to a", "along b"], "root_mean_square_fermi_speed_1e6_m_per_s": 0.49, "states_of_both_spins_at_fermi_level_per_eV_per_atom": 0.09, "electron_phonon_coupling_lambda": 0.24, "transport_electron_phonon_coupling": 0.21, "phonon_energy_below_which_half_of_the_transport_coupling_lies_meV": 28, "phonon_energy_below_which_half_of_the_resistivity_at_77K_lies_meV": 15}, "ground_state": {"method": "r²SCAN", "program": "dft", "energy_above_hull_meV_per_atom": 0, "magnetic_order": "none"}, "notes_on_the_results": {"notes": ["In μΩ cm, the resistivity is 1207 times the transport coupling, λ_tr, over the square of the plasma energy in eV, times 0.82 for how fully 300 K excites the phonons, and times 0.98 for the rest: the current favours the states that scatter least, and the bands change within kT of the Fermi level. The rise with temperature and the value at 77 K are by Ziman's formula, which at 77 K lay 10 to 80% above the full Boltzmann equation in our tests.", "The wire is a square one along b, the best of three directions at right angles, whose walls scatter every electron diffusely. Wires in other directions may differ: in our two tests on cubic metals, they gave up to 7% more in NiAl, and about twice as much in ReO₃.", "The mean free path isn't scaled to the converged plasma energy, and its convergence with the mesh for the Fermi surface wasn't checked. With an eighth of the points on the mesh for the Fermi surface, the resistivity comes out within 1%, and the wire's differs by under 1%. The full mesh's density of states is within 3% of the converged one. The phonons' own mesh wasn't refined. The phonons were calculated directly at none of the wavevectors that would double the primitive cell, so an instability there could be missed."]}, "run_times": {"this_property": ["r²SCAN single point (13 atoms, 48 k-points): 13 s on 4 vCPUs (Intel Xeon).", "r²SCAN single point (13 atoms, 480 k-points): 12 s on 16 vCPUs (AMD EPYC).", "r²SCAN relaxation (13 atoms, 200 k-points, 5 steps): 19 s on 16 vCPUs (Intel Xeon).", "r²SCAN DFPT electron–phonon coupling with its ground state, Boltzmann resistivity and Eliashberg equations (13 atoms, 243 k-points, 9-point q-mesh, 4,608-point fine k- and q-mesh): 2.2 h on 60 vCPUs (Intel Xeon).", "Together these used 131 vCPU-hours."]}}